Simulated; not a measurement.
{"formula": "Ta4OTe9I4", "space_group": "C2/c", "property": "spin–orbit splittings at the band edges", "method": {"name": "r²SCAN with spin–orbit coupling", "program": "dft", "known_error": "In our tests on 11 semiconductors with no atom heavier than tellurium, r²SCAN's split-off energies were typically 5% under the measured ones (in Carrier and Wei, arXiv:cond-mat/0403409), while its gaps are usually too narrow, and its spin splittings have had only one test against measurement (Sakano et al., arXiv:1205.3005)."}, "notes": ["The bands, and so the gap, were made self-consistent with spin–orbit coupling, with no atom moved.", "The crystal has an inversion, which with time reversal keeps every level twofold, so no band's spins are split.", "Coordinates of k are in the reciprocal axes of the conventional cell.", "The remaining notes are on the crystal's structure and ground state.", "Without spin–orbit coupling, a narrow gap in r²SCAN+rVV10 of a compound of Sb, Te, Hg or Tl can be too wide as well as too narrow."], "caution": "The crystal's structure or ground state is in some doubt; see the notes after the results.", "values": {"r²SCAN_gap_without_the_coupling_eV": 0.62, "r²SCAN_gap_with_the_coupling_eV": 0.62, "valence_top_at": "near k = (0.04, 0.21, 0)", "conduction_bottom_at": "Γ", "valence_spin_splitting_meV": 0, "valence_spin_splitting_coefficient_α_eV_Å": 0, "conduction_spin_splitting_meV": 0, "conduction_spin_splitting_coefficient_α_eV_Å": 0}, "structure": {"cell": {"a": 21.957, "b": 6.208, "c": 20.332, "beta": 122.39}, "sites": [["Ta", "8f", 0.0642, 0.0516, 0.3627], ["Ta", "8f", 0.0764, 0.288, 0.2376], ["O", "4e", 0, 0.104, 0.25], ["Te", "4e", 0, 0.648, 0.25], ["Te", "8f", 0.0187, 0.3516, 0.4284], ["Te", "8f", 0.0623, 0.0127, 0.6273], ["Te", "8f", 0.1709, 0.3568, 0.4033], ["Te", "8f", 0.1818, 0.011, 0.8374], ["I", "8f", 0.1412, 0.2021, 0.9966], ["I", "8f", 0.1763, 0.4599, 0.7251]], "relaxed_in": "r²SCAN+rVV10", "starting_structure": "a measured one from the Crystallography Open Database"}, "ground_state": {"method": "r²SCAN+rVV10", "program": "dft", "energy_above_hull_meV_per_atom": 28, "magnetic_order": "none"}, "notes_on_the_results": {"notes": ["Without the coupling, neither edge is a threefold level that lies clear of the other bands, so no split-off energy is given.", "The remaining notes are on the crystal's structure and ground state.", "The ground state's band edges weren't searched for again with spin–orbit coupling, so its gap with that may be too wide."]}, "run_times": {"this_property": ["r²SCAN single point, 2 runs (36 atoms): 16 s (36 k-points) and 20 s (15 k-points) on 16 vCPUs.", "r²SCAN single point with band energies, 2 runs (36 atoms, 20 k-points): 19 s (bands at 14 k-points) and 91 s (bands at 61 k-points) on 16 vCPUs.", "r²SCAN+SOC single point with band energies (36 atoms, 24 k-points, with a search for the band edges over many further k-points): 2.2 min on 16 vCPUs (Intel Xeon).", "Together these used 75 vCPU-minutes."]}}